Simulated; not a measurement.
{"formula": "CdSe", "space_group": "P6_3mc", "property": "relaxed structure and ground state", "method": {"name": "LDA", "program": "dft", "in_general": "The crystal is relaxed with density functional theory in a plane-wave PAW code, using LDA, the local density approximation, with spin. DFT starts from a learned potential's guess (PET-MAD or PET-OMat) where that lies near the starting structure, and from the starting structure too where the guess goes far. A few collinear magnetic orders are tried wherever a moment survives, and the relaxation keeps the starting symmetry unless such an order lowers it. All this is at 0 K, for perfectly ordered crystals, without zero-point energy, spin–orbit coupling, a Hubbard U or long-range dispersion forces.", "caveats": ["Its PAW files were made for PBE, and in tests two programs' LDA formation energies typically differed by 0.01 eV per atom, and by 0.02 in oxides."]}, "structure": {"cell": {"a": 4.249, "c": 6.939}, "sites": [["Cd", "2b", "1/3", "2/3", 0], ["Se", "2b", "1/3", "2/3", 0.3755]], "relaxed_in": "LDA", "starting_structure": "a measured one from the Crystallography Open Database", "before_relaxation": {"space_group": "P6_3mc", "cell": {"a": 4.299, "c": 7.01}, "sites": [["Cd", "2b", "1/3", "2/3", 0], ["Se", "2b", "1/3", "2/3", 0.3768]]}}, "values": {"volume_Å3_per_atom": 27.12, "density_g_per_cm3": 5.86, "formation_energy_eV_per_atom": -0.545, "band_gap_eV": 0.46, "least_direct_gap_eV": 0.46, "magnetic_order": "none"}, "measured": ["Measured at an unlisted temperature: a = 4.299 Å and c = 7.010 Å (Freeman et al., Acta Crystallographica A, 1977; COD 9016056). The relaxed volume is 3.3% smaller. In the measured cell, the relaxed fractional coordinates put every atom within 0.01 Å of its measured place."], "notes_on_the_results": {"notes": ["Relaxed CdSe: space group P6_3mc, 4 atoms in the primitive cell, 27.12 Å³ per atom, 5.86 g/cm³", "Neighbours: Cd has 4 Se (3 at 2.60 and 1 at 2.61 Å) [CdSe₄ tetrahedron]. Se has 4 Cd (3 at 2.60 and 1 at 2.61 Å).", "Formation energy: −0.545 eV per atom, from hcp Cd (space group P6_3/mmc) and trigonal Se (space group P3_121).", "Magnetism: no moments survive from a start with parallel spins.", "Band gap (LDA): 0.46 eV, direct, at Γ."]}, "run_times": {"this_calculation": ["LDA single point, 3 runs (4 atoms): from 4 s (108 k-points, spin-polarised) to 10 s (486 k-points) on 4 vCPUs (Intel Xeon), summing to 18 s.", "LDA relaxation (4 atoms, 245 k-points, 4 steps): 23 s on 4 vCPUs (Intel Xeon).", "LDA single point with band energies, 2 runs (4 atoms, 320 k-points): 7 s (bands at 3 k-points) and 8 s (bands at 125 k-points) on 4 vCPUs (Intel Xeon).", "Together these used 3.7 vCPU-minutes."]}}